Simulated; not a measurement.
{"formula": "NiZnGe", "space_group": "I4/mmm", "property": "orbital make-up of the electronic states", "method": {"name": "r²SCAN, with Löwdin's projections of the states", "program": "our DFT code", "known_error": "In our tests on 61 crystals, our DFT code and VASP agreed within 0.05 eV on a centre and 1 point on a share nine times in ten, but another choice of orbitals often changes a share by 10 to 60% of itself, and typically moves a centre by 0.1 eV, or by 0.3 for an early metal's d and 0.7 for a metal's p."}, "notes": ["Our DFT code projects the states on free atoms' orbitals, made orthogonal by Löwdin's method, and our own script averages over energy, so counts and shares are approximate.", "A shell's centre is the mean energy of the middle 80% of its filled states, over all its element's atoms, and its marks are the means around their 10% and 90% points. Its count includes its share of the bonds, so a formally empty shell has one too.", "In our tests against measurement (in arXiv:1505.05245 and arXiv:2007.11150), r²SCAN put the d states of Zn and Cd 1.6 to 3.2 eV too high.", "Energies are from the Fermi level, and states are counted down to −12 eV, or −17 for Zn 3d, Ge 4s and Ge 4p. A shell may have gaps between its marks, so its centre is a mean and needn't be a level. Weight in a distant band can pull a mark far out, and the centre too.", "Densities of states are of both spins, and are converged to about 5%, except beside narrow peaks and in dips. Those at the Fermi level are averaged over about 0.1 eV, so beside a steep edge they take in its tail.", "The rest of the states lies in shells that aren't named, such as most elements' outer s, or in no orbital, as between the atoms. Most metals' empty p shells aren't projected on, so their neighbours' counts and shares take in part of that weight."], "caution": "The crystal's structure or ground state is in some doubt; see the notes after the results.", "structure": {"cell": {"a": 3.992, "c": 11.037}, "sites": [["Ni", "4e", 0, 0, 0.1258], ["Zn", "4c", 0, 0.5, 0], ["Ge", "4d", 0, 0.5, 0.25]], "relaxed_in": "r²SCAN", "starting_structure": "a calculated one, made by putting other elements into a structure from the Materials Project or the Crystallography Open Database and relaxing it with the learned potential PET-OMat"}, "values": {"filled_shells": {"Ni 3d": {"electrons_per_atom": 9.0, "centre_eV": -2.27, "lower_mark_eV": -3.8, "upper_mark_eV": -1.1}, "Zn 3d": {"electrons_per_atom": 10.0, "centre_eV": -7.43, "lower_mark_eV": -7.8, "upper_mark_eV": -6.9}, "Ge 4s": {"electrons_per_atom": 1.5, "centre_eV": -8.91, "lower_mark_eV": -11.9, "upper_mark_eV": -3.5}, "Ge 4p": {"electrons_per_atom": 3.0, "centre_eV": -4.05, "lower_mark_eV": -8.7, "upper_mark_eV": -0.9}}, "states_at_the_fermi_level_per_eV_per_atom": 0.38, "mean_states_per_eV_per_atom_in_ranges_from_the_fermi_level": {"−1.5 to 0 eV": 0.52, "−0.3 to 0 eV": 0.43, "0 to 0.3 eV": 0.36, "0 to 1.5 eV": 0.29}, "shares_at_the_fermi_level_percent": {"Ni 3d": 40, "Ge 4p": 29, "Ge 4s": 9, "Zn 3d": 1, "the rest": 21}, "states_at_the_fermi_level_per_eV_per_atom_of_its_element": {"Ni 3d": 0.45, "Zn 3d": 0.011, "Ge 4s": 0.1, "Ge 4p": 0.33}}, "ground_state": {"method": "r²SCAN", "program": "our DFT code", "energy_above_hull_meV_per_atom": 32, "magnetic_order": "none"}, "notes_on_the_results": {"notes": ["Within 1.5 eV of the Fermi level the density of states, per eV and atom and averaged over about 0.1 eV, is highest (0.87) at the lower end of that range. Within 1.5 eV of the Fermi level it is lowest (0.23) at +0.75 eV.", "The remaining notes are on the crystal's structure and ground state.", "Another structure of this formula, one built by analogy with a form of MgNiGe, in space group Pnma, lies 12 meV per atom below the crystal."]}, "run_times": {"this_property": ["Our DFT code, r²SCAN single point with density of states (6 atoms, 10×10×10 k-mesh, 18×18×18 k-mesh for the density of states): 14 s on 16 vCPUs (AMD EPYC)."]}}